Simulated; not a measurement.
{"formula": "Cs4Ge(P2Se6)2", "space_group": "Pca2_1", "property": "the gap, split-off energies, and Rashba and valley splittings of an insulator", "method": {"name": "a study of the band edges with spin–orbit coupling, starting from the crystal as relaxed in r²SCAN+rVV10", "program": "dft", "settings": {"functional": "r2SCAN"}, "run_in": "r²SCAN with spin–orbit coupling", "as_run": ["The DFT code calculated the crystal again in r²SCAN with spin–orbit coupling, self-consistently and with no atom moved."], "in_general": "The DFT code finds the band edges self-consistently with spin–orbit coupling, on the ground state's structure. A Rashba or other linear coefficient is half the slope at which the spins' branches part, from where time reversal joins them. In r²SCAN, split-off energies lie typically 5% under the measurements in Carrier and Wei (arXiv:cond-mat/0403409). One giant Rashba splitting matches Sakano's photoemission (arXiv:1205.3005). The gaps are too narrow. The DFT code gives the levels and spins. Our own scripts take their differences and slopes, and take the crystal field out of a split-off energy by Hopfield's model."}, "notes": ["The DFT code calculated the crystal again in r²SCAN with spin–orbit coupling, self-consistently and with no atom moved."], "values": {"band_gap_with_spin–orbit_coupling_in_r²SCAN_in_eV": 1.53, "split-off_energy_of_the_valence_edge_in_r²SCAN_in_eV": null, "spin_splitting_at_the_valence_edge_in_r²SCAN_in_meV": 12, "linear_coefficient_of_the_valence_edge's_spin_splitting_in_r²SCAN_in_eV_Å": 0.19, "share_of_Rashba's_pattern_in_the_valence_edge's_spins_in_r²SCAN_in_%": 47, "share_of_the_valence_edge's_spins_on_one_axis_in_r²SCAN_in_%": 100, "overall_share_of_the_valence_edge's_spins_on_one_axis_in_r²SCAN_in_%": 100, "split-off_energy_of_the_conduction_edge_in_r²SCAN_in_eV": null, "spin_splitting_at_the_conduction_edge_in_r²SCAN_in_meV": 14, "linear_coefficient_of_the_conduction_edge's_spin_splitting_in_r²SCAN_in_eV_Å": 0.14, "share_of_Rashba's_pattern_in_the_conduction_edge's_spins_in_r²SCAN_in_%": 15, "share_of_the_conduction_edge's_spins_on_one_axis_in_r²SCAN_in_%": 86, "overall_share_of_the_conduction_edge's_spins_on_one_axis_in_r²SCAN_in_%": 85, "valley_splitting_of_the_valence_edge_in_r²SCAN_in_meV": 0}, "structure": {"cell": {"a": 14.257, "b": 7.589, "c": 24.61}, "sites": [["Cs", "4a", 0.035, 0.2347, 0], ["Cs", "4a", 0.124, 0.27, 0.3919], ["Cs", "4a", 0.1737, 0.6828, 0.1259], ["Cs", "4a", 0.1797, 0.7176, 0.7652], ["Ge", "4a", 0.0774, 0.1681, 0.6917], ["P", "4a", 0.0466, 0.726, 0.3038], ["P", "4a", 0.1002, 0.2267, 0.8372], ["P", "4a", 0.1074, 0.3346, 0.5562], ["P", "4a", 0.2069, 0.1105, 0.5766], ["Se", "4a", 0.0169, 0.7556, 0.0162], ["Se", "4a", 0.0557, 0.945, 0.2386], ["Se", "4a", 0.0591, 0.4791, 0.2613], ["Se", "4a", 0.0697, 0.4389, 0.6422], ["Se", "4a", 0.1041, 0.9384, 0.6283], ["Se", "4a", 0.1053, 0.9788, 0.8778], ["Se", "4a", 0.1347, 0.458, 0.8826], ["Se", "4a", 0.1408, 0.7798, 0.3685], ["Se", "4a", 0.1821, 0.1958, 0.1292], ["Se", "4a", 0.1889, 0.5322, 0.5166], ["Se", "4a", 0.1941, 0.2216, 0.759], ["Se", "4a", 0.2391, 0.9835, 0.5023]], "relaxed_in": "r²SCAN+rVV10", "starting_structure": "a measured one from the Crystallography Open Database"}, "notes_on_the_results": {"notes": ["Band gap with the coupling: 1.53 eV, indirect, from a point near k = (0, 0.04, 0) to a point near k = (0, 0.08, 0), against 1.57 eV without it. At the valence edge's k-point the direct gap is only 1.6 meV wider. Here k is in the reciprocal axes of the conventional cell.", "Without the coupling, neither edge is a threefold level that lies clear of the other bands, so no split-off energy is given.", "Spins at the valence edge: the band's two branches lie 12 meV apart. The edge lies 0.035 Å⁻¹ from Γ, where time reversal makes them meet, and 3.9 meV higher than the band there. Near Γ they part by 2αk, with a linear coefficient α of 0.19 eV Å along [0 1 0] and next to nothing across it. The spins keep mostly to one axis, along [1 0 0]. Their component along it makes up 100% of their squared length, with each direction of k weighted by its splitting squared. Rashba's pattern makes up 47% of the spins' squared length, with the same weights.", "Spins at the conduction edge: the band's two branches lie 14 meV apart. The edge lies 0.069 Å⁻¹ from Γ, where time reversal makes them meet, and 5.9 meV lower than the band there. Near Γ they part by 2αk, with a linear coefficient α of 0.14 eV Å along [0 1 0], 0.06 along [1 0 0], and next to nothing at right angles to both. The spins mix Rashba's pattern with Dresselhaus's. Their component along any one axis makes up at most 86% of their squared length, with each direction of k weighted by its splitting squared. Rashba's pattern makes up 15% of the spins' squared length, with the same weights."]}, "run_times": {"this_calculation": ["r²SCAN single point, 2 runs (84 atoms): 1.7 min (16 k-points) and 2.3 min (6 k-points) on 16 vCPUs.", "r²SCAN single point with band energies, 2 runs (84 atoms, 6 k-points): 3.0 min (bands at 15 k-points) and 13 min (bands at 48 k-points) on 16 vCPUs (Intel Xeon).", "r²SCAN+SOC single point with band energies (84 atoms, 6 k-points, with a search for the band edges over many further k-points): 58 min on 16 vCPUs (AMD EPYC).", "Together these used 21 vCPU-hours."]}}